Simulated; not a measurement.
{"formula": "BaCaZnBi2", "space_group": "Cmc2_1", "property": "band gap under pressure", "method": {"name": "r²SCAN+rVV10, from cells of slightly less and more volume with the shape and atoms relaxed, at 0 K", "program": "dft", "known_error": "In our tests of r²SCAN on nine mostly stiff crystals without moments, the gap's dE/d ln V was on average 1.0 eV from the measured one and its dE/dP 7 meV per GPa, though a soft crystal's error per GPa can be many times that."}, "notes": ["The remaining notes are on the crystal's structure and ground state.", "Without spin–orbit coupling, the gap in r²SCAN+rVV10 of a compound of Pb, Bi or Po can be far wider than the real one, as it is in PbTe and Bi₂Te₃.", "With spin–orbit coupling a gap in r²SCAN+rVV10 is usually too narrow, so it needn't be nearer the real one than the gap without."], "caution": "Some of these results are doubtful; see the notes after them.", "values": {"gap_slope_with_pressure_meV_per_GPa": -60.2, "gap_slope_with_log_volume_eV": 2.16, "least_direct_gap_slope_with_log_volume_eV": null, "hydrostatic_bulk_modulus_GPa": 35.9}, "structure": {"cell": {"a": 4.746, "b": 18.498, "c": 7.447}, "sites": [["Ba", "4a", 0, 0.2022, 0], ["Ca", "4a", 0, 0.014, 0.284], ["Zn", "4a", 0, 0.4122, 0.1273], ["Bi", "4a", 0, 0.1582, 0.5231], ["Bi", "4a", 0, 0.4384, 0.5095]], "relaxed_in": "r²SCAN+rVV10", "starting_structure": "a calculated one from the Open Quantum Materials Database"}, "ground_state": {"method": "r²SCAN+rVV10", "program": "dft", "energy_above_hull_meV_per_atom": 0, "band_gap_eV": 0.24, "band_gap_with_spin_orbit_eV": 0.0, "magnetic_order": "none"}, "notes_on_the_results": {"notes": ["With 1% less and more volume (steps of 0.01 in ln V), and the shape and atoms relaxed, the pressure changes by +0.37 and −0.35 GPa, which is a bulk modulus of 35.9 GPa. Each 1% of volume changes a by 0.20%, b by 0.32% and c by 0.49%.", "The r²SCAN+rVV10 gap changes by −22 meV when squeezed and by +21 meV when stretched, so dE/d ln V is 2.16 eV and dE/dP is −60.2 meV per GPa.", "The least direct gap changes by −1 meV when squeezed and by −3 meV when stretched. Those make no single slope. The squeezed side alone gives a dE/d ln V of 0.11 eV and the stretched side −0.29, and neither counts as a result.", "Spin–orbit coupling closes the gap in r²SCAN+rVV10, so these values, which leave it out, may be far off.", "The remaining notes are on the crystal's structure and ground state.", "Spin–orbit coupling takes the ground state's density of states at the Fermi level from 0.00 to 0.03 per eV per atom."]}, "run_times": {"this_property": ["r²SCAN+rVV10 relaxation in a fixed cell, 6 runs (10 atoms, 144 k-points): from 14 s (1 step) to 34 s (3 steps) on 16 vCPUs (AMD EPYC), summing to 2.5 min.", "r²SCAN+rVV10 single point with band energies, 3 runs (10 atoms, 80 k-points, bands at 104 k-points): 22 to 29 s each on 16 vCPUs (AMD EPYC), summing to 73 s.", "Together these used 60 vCPU-minutes."]}}